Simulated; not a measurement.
{"formula": "Ba4Y2Cu6O13", "space_group": "Pmmm", "property": "phonon spectrum", "method": {"name": "harmonic phonons by finite displacements in r²SCAN", "program": "The DFT code for the forces and phonopy 4.13 for the interpolation, with our own scripts for the force constants and sums", "known_error": "In our tests on crystals that r²SCAN makes magnetic metals, the highest optical frequency at Γ, without any longitudinal shift, was typically 4% from the measured one and at worst 19% (12 crystals), but it gave a stable ferromagnet (hcp Co) a large imaginary mode in two programs."}, "notes": ["The force constants are from frozen waves at 12 distinct wavevectors, on a superlattice that is at least 15 Å across.", "The k-mesh stands for a supercell 39 Å across, and not the 48 or more that we aim at in a metal, to keep within our limits on one calculation's memory and time. The softest waves were calculated again with more k-points.", "The electrons are smeared by 0.15 eV, which weakens any anomaly that comes from the Fermi surface.", "The sums over the modes are given whether or not the crystal survives to each temperature, and leave out anharmonicity, thermal expansion, the electrons' part and the spins' part.", "The k-points can move a metal's low modes far: in our tests a denser mesh raised one by half in one metal, and made a large imaginary one real in another.", "The spectrum is that of this magnetic state, and weak moments that the real metal lacks could hide an instability.", "An instability that the Fermi surface causes between the calculated wavevectors could be missed, as could a weak one to a uniform strain.", "The Debye temperature is that of a Debye spectrum with the same mean frequency, and can lie far from the usual one, which rests on the sound waves.", "The dispersion's lines are in the reciprocal axes of the conventional cell, and run from Γ up to the wave that doubles the primitive cell. A point with * is interpolated, which is least sure for the lowest branches, and can make a real mode imaginary.", "Wavevectors q are in the reciprocal axes of the conventional cell.", "The remaining notes are on the crystal's structure and ground state.", "r²SCAN binds monovalent Cu in oxides too weakly against divalent Cu and the metal, by about 0.1 eV for each Cu atom in our test against measurement. So it makes Cu₂O unstable against CuO and Cu, though the real one is stable.", "Without a U, r²SCAN can turn an insulating oxide or halide with moments into a metal.", "r²SCAN can give a metal moments that are too large, or that the real one lacks, and can choose the wrong order."], "caution": "Some of these results are doubtful; see the notes after them.", "values": {"has_imaginary_modes": false, "highest_frequency_cm-1": 665, "optical_frequencies_at_gamma_cm-1": [56, 66, 76, 76, 82, 83, 84, 85, 88, 100, 100, 100, 107, 117, 122, 123, 128, 132, 135, 135, 136, 137, 147, 151, 152, 157, 176, 179, 184, 190, 191, 193, 194, 195, 214, 217, 252, 256, 257, 272, 275, 276, 316, 316, 323, 328, 328, 336, 337, 339, 345, 349, 361, 372, 374, 382, 383, 409, 450, 458, 487, 497, 505, 533, 538, 546, 555, 564, 575, 583, 592, 663], "frequencies_at_zone_boundary_cm-1": {"q = (0, 0, 1/2)": [28, 37, 40, 40, 53, 70, 76, 76, 82, 84, 85, 86, 94, 97, 114, 116, 117, 120, 126, 127, 130, 132, 134, 136, 148, 151, 152, 153, 156, 176, 179, 187, 188, 189, 193, 194, 197, 214, 221, 252, 259, 261, 269, 270, 276, 304, 309, 316, 328, 336, 336, 340, 340, 345, 349, 361, 372, 374, 374, 390, 416, 450, 456, 494, 496, 497, 533, 539, 546, 555, 564, 574, 583, 592, 664], "q = (0, 1/2, 0)": [49, 54, 61, 68, 71, 76, 78, 79, 80, 86, 95, 106, 108, 108, 112, 117, 118, 118, 120, 124, 129, 136, 144, 147, 156, 158, 160, 162, 162, 167, 170, 179, 181, 194, 196, 198, 219, 224, 226, 226, 232, 253, 264, 266, 282, 303, 316, 318, 326, 326, 327, 335, 336, 355, 355, 373, 375, 376, 379, 383, 426, 428, 462, 497, 526, 543, 546, 550, 553, 553, 556, 564, 566, 584, 664], "q = (0, 1/2, 1/2)": [51, 57, 62, 69, 72, 74, 77, 78, 84, 89, 92, 105, 106, 108, 109, 115, 118, 119, 120, 130, 136, 138, 143, 147, 150, 160, 162, 163, 165, 166, 169, 178, 180, 194, 201, 202, 222, 225, 226, 226, 229, 253, 263, 269, 280, 280, 314, 326, 326, 328, 330, 335, 336, 355, 355, 373, 374, 379, 380, 382, 426, 429, 462, 497, 528, 543, 545, 546, 553, 556, 558, 561, 571, 581, 665], "q = (1/2, 0, 1/2)": [75, 79, 80, 82, 88, 90, 94, 95, 104, 106, 111, 112, 117, 119, 124, 128, 133, 134, 136, 142, 150, 152, 152, 154, 166, 166, 167, 170, 188, 190, 199, 200, 209, 212, 220, 227, 229, 233, 247, 256, 257, 259, 265, 268, 287, 291, 297, 302, 303, 303, 324, 331, 333, 334, 357, 359, 360, 409, 415, 420, 422, 423, 429, 444, 459, 465, 496, 502, 515, 539, 565, 566, 568, 577, 656], "q = (1/2, 0, 0)": [78, 80, 81, 82, 83, 93, 97, 97, 99, 103, 107, 114, 117, 117, 124, 129, 129, 134, 135, 139, 150, 152, 154, 155, 166, 166, 167, 170, 185, 193, 195, 197, 209, 210, 212, 226, 237, 249, 251, 255, 256, 263, 263, 266, 282, 290, 295, 302, 304, 304, 324, 331, 331, 334, 358, 359, 360, 409, 416, 419, 421, 423, 430, 444, 456, 467, 496, 502, 512, 544, 556, 564, 575, 577, 655], "q = (1/2, 1/2, 1/2)": [79, 81, 89, 90, 92, 95, 97, 103, 105, 106, 107, 111, 118, 122, 131, 136, 140, 140, 144, 150, 150, 152, 152, 152, 154, 167, 177, 179, 192, 206, 209, 211, 230, 231, 232, 233, 236, 242, 246, 247, 248, 251, 261, 264, 265, 267, 288, 296, 299, 300, 302, 304, 326, 327, 343, 352, 395, 405, 414, 421, 423, 440, 440, 450, 454, 481, 484, 495, 514, 542, 580, 581, 586, 592, 657], "q = (1/2, 1/2, 0)": [80, 81, 82, 87, 95, 98, 100, 101, 104, 108, 108, 112, 117, 120, 131, 133, 141, 144, 147, 147, 148, 150, 150, 152, 156, 167, 178, 178, 187, 205, 207, 211, 216, 231, 235, 240, 246, 248, 249, 251, 252, 254, 259, 264, 265, 267, 276, 295, 299, 301, 302, 302, 325, 326, 344, 354, 393, 405, 414, 422, 423, 437, 441, 453, 453, 481, 484, 495, 513, 544, 572, 583, 589, 593, 656]}, "dispersion_cm-1": {"(ζ, 0, 0)": {"ζ = 0": [0, 0, 0, 56, 66, 76, 77, 81, 83, 84, 85, 88, 99, 100, 100, 107, 117, 122, 123, 128, 132, 135, 135, 136, 137, 147, 151, 152, 157, 176, 179, 184, 190, 191, 193, 194, 195, 214, 217, 252, 257, 257, 272, 275, 276, 316, 316, 323, 328, 328, 336, 337, 339, 345, 349, 361, 372, 374, 382, 383, 409, 450, 458, 487, 497, 505, 533, 538, 546, 555, 564, 575, 583, 592, 663], "ζ = 1/4": [54, 64, 71, 72, 83, 83, 89, 97, 102, 103, 107, 108, 110, 116, 117, 120, 122, 128, 130, 140, 147, 147, 149, 151, 160, 160, 162, 164, 181, 183, 195, 199, 201, 208, 213, 213, 219, 222, 225, 237, 245, 259, 261, 263, 268, 282, 290, 298, 311, 318, 331, 332, 336, 350, 358, 361, 366, 394, 397, 406, 414, 423, 443, 457, 464, 484, 514, 529, 533, 563, 574, 575, 584, 588, 660], "ζ = 1/2": [78, 80, 81, 82, 83, 93, 97, 97, 99, 103, 107, 114, 117, 117, 124, 129, 129, 134, 135, 139, 150, 152, 154, 155, 166, 166, 167, 170, 185, 193, 195, 197, 209, 210, 212, 226, 237, 249, 251, 255, 256, 263, 263, 266, 282, 290, 295, 302, 304, 304, 324, 331, 331, 334, 358, 359, 360, 409, 416, 419, 421, 423, 430, 444, 456, 467, 496, 502, 512, 544, 556, 564, 575, 577, 655]}, "(0, ζ, 0)": {"ζ = 0": [0, 0, 0, 56, 66, 76, 77, 81, 83, 84, 85, 88, 99, 100, 100, 107, 117, 122, 123, 128, 132, 135, 135, 136, 137, 147, 151, 152, 157, 176, 179, 184, 190, 191, 193, 194, 195, 214, 217, 252, 257, 257, 272, 275, 276, 316, 316, 323, 328, 328, 336, 337, 339, 345, 349, 361, 372, 374, 382, 383, 409, 450, 458, 487, 497, 505, 533, 538, 546, 555, 564, 575, 583, 592, 663], "ζ = 1/4*": [26, 39, 59, 63, 71, 73, 80, 81, 82, 83, 85, 89, 98, 106, 107, 117, 119, 119, 122, 126, 134, 135, 141, 142, 147, 149, 151, 152, 155, 177, 178, 187, 188, 194, 194, 198, 203, 206, 219, 252, 256, 258, 259, 269, 270, 311, 319, 320, 323, 328, 333, 336, 337, 351, 359, 359, 373, 376, 380, 383, 412, 444, 461, 497, 508, 525, 536, 541, 548, 552, 561, 572, 578, 590, 663], "ζ = 1/2": [49, 54, 61, 68, 71, 76, 78, 79, 80, 86, 95, 106, 108, 108, 112, 117, 118, 118, 120, 124, 129, 136, 144, 147, 156, 158, 160, 162, 162, 167, 170, 179, 181, 194, 196, 198, 219, 224, 226, 226, 232, 253, 264, 266, 282, 303, 316, 318, 326, 326, 327, 335, 336, 355, 355, 373, 375, 376, 379, 383, 426, 428, 462, 497, 526, 543, 546, 550, 553, 553, 556, 564, 566, 584, 664]}, "(0, 0, ζ)": {"ζ = 0": [0, 0, 0, 56, 66, 76, 77, 81, 83, 84, 85, 88, 99, 100, 100, 107, 117, 122, 123, 128, 132, 135, 135, 136, 137, 147, 151, 152, 157, 176, 179, 184, 190, 191, 193, 194, 195, 214, 217, 252, 257, 257, 272, 275, 276, 316, 316, 323, 328, 328, 336, 337, 339, 345, 349, 361, 372, 374, 382, 383, 409, 450, 458, 487, 497, 505, 533, 538, 546, 555, 564, 575, 583, 592, 663], "ζ = 1/4*": [16, 19, 32, 49, 55, 78, 78, 80, 83, 84, 85, 87, 91, 99, 108, 114, 117, 121, 126, 127, 131, 132, 135, 136, 147, 147, 151, 152, 155, 176, 179, 185, 189, 191, 192, 194, 196, 214, 219, 252, 257, 258, 271, 273, 276, 308, 316, 316, 328, 336, 336, 337, 340, 345, 349, 361, 372, 374, 377, 388, 412, 450, 457, 489, 497, 502, 533, 539, 546, 555, 564, 574, 583, 592, 663], "ζ = 1/2": [28, 37, 40, 40, 53, 70, 76, 76, 82, 84, 85, 86, 94, 97, 114, 116, 117, 120, 126, 127, 130, 132, 134, 136, 148, 151, 152, 153, 156, 176, 179, 187, 188, 189, 193, 194, 197, 214, 221, 252, 259, 261, 269, 270, 276, 304, 309, 316, 328, 336, 336, 340, 340, 345, 349, 361, 372, 374, 374, 390, 416, 450, 456, 494, 496, 497, 533, 539, 546, 555, 564, 574, 583, 592, 664]}}, "density_of_states": {"bin_width_cm-1": 40, "percent_of_modes": [0, 5, 14, 14, 9, 8, 9, 6, 7, 4, 5, 5, 3, 3, 5, 0, 1]}, "mean_frequency_cm-1": 266, "mean_frequency_by_element_cm-1": {"Ba": 104, "Y": 169, "Cu": 213, "O": 356}, "debye_temperature_of_the_mean_frequency_K": 511, "widest_gap_cm-1": 52, "branch_groups": [{"branches": 74, "range_cm-1": [0, 603], "kinetic_energy_percent": {"O": 52, "Cu": 24, "Ba": 16}}, {"branches": 1, "range_cm-1": [655, 665], "kinetic_energy_percent": {"O": 68, "Cu": 32}}], "zero_point_energy_meV_per_atom": 49.5, "vibrational_free_energy_meV_per_atom": {"50 K": 49, "100 K": 47, "200 K": 34, "298 K": 12, "600 K": -95, "1000 K": -295}, "vibrational_entropy_J_per_K_mol_atoms": {"50 K": 2.1, "100 K": 7.4, "200 K": 17.6, "298 K": 25.5, "600 K": 41.4, "1000 K": 53.8}, "isochoric_heat_capacity_J_per_K_mol_atoms": {"50 K": 4.6, "100 K": 11.1, "200 K": 18.2, "298 K": 21.2, "600 K": 23.9, "1000 K": 24.5}, "isochoric_specific_heat_at_298_K_J_per_g_K": 0.403, "mean_on_site_force_constant_N_per_m": {"Ba": 98, "Y": 167, "Cu": 229, "O": 139}, "rms_displacement_along_one_axis_at_298_K_Å": {"Ba": 0.082, "Y": 0.07, "Cu": 0.079, "O": 0.094}, "rms_displacement_along_one_axis_at_0_K_Å": {"Ba": 0.036, "Y": 0.036, "Cu": 0.041, "O": 0.061}, "rms_displacement_by_axis_at_298_K_Å": {"Ba": {"a": 0.079, "b": 0.082, "c": 0.086}, "Y": {"a": 0.067, "b": 0.066, "c": 0.075}, "Cu": {"a": 0.069, "b": 0.071, "c": 0.094}, "O": {"a": 0.084, "b": 0.097, "c": 0.101}}}, "structure": {"cell": {"a": 3.867, "b": 7.659, "c": 11.747}, "sites": [["Ba", "4u", 0, 0.2436, 0.3119], ["Y", "2m", 0, 0.251, 0], ["Cu", "1d", 0.5, 0, 0.5], ["Cu", "1h", 0.5, 0.5, 0.5], ["Cu", "2s", 0.5, 0, 0.1399], ["Cu", "2t", 0.5, 0.5, 0.1404], ["O", "1c", 0, 0, 0.5], ["O", "2q", 0, 0, 0.122], ["O", "2r", 0, 0.5, 0.1218], ["O", "2s", 0.5, 0, 0.3413], ["O", "2t", 0.5, 0.5, 0.3491], ["O", "4v", 0.5, 0.2501, 0.1215]], "relaxed_in": "r²SCAN", "starting_structure": "a calculated one from the Materials Project"}, "ground_state": {"method": "r²SCAN", "program": "dft", "energy_above_hull_meV_per_atom": 4, "magnetic_order": "antiferromagnetic"}, "notes_on_the_results": {"notes": ["The zone's boundary is listed only where a wave doubles the cell. The softest mode there has 38% of its kinetic energy on Ba, 25% on Cu, 19% on Y and 17% on O, and moves the atoms mostly along b.", "It's calculated as a metal, without LO–TO splitting, so if the real crystal has a gap, the top of each band of modes may be too low.", "The forces are those of its calculated antiferromagnetic order at 0 K.", "The remaining notes are on the crystal's structure and ground state.", "Learned potentials relaxed some other structures of this formula and put them higher, and DFT didn't calculate them, so one may still be lower."]}, "run_times": {"this_property": ["r²SCAN single point, 114 runs (spin-polarised): from 1.9 min (50 atoms, 64 k-points) to 22 min (100 atoms, 32 k-points) on 16 vCPUs, summing to 16 h.", "r²SCAN single point, 46 runs (spin-polarised): from 3.8 min to 29 min (both of those: 100 atoms, 32 k-points) on 16 vCPUs, summing to 9.6 h.", "r²SCAN single point, 14 runs (100 atoms, 64 k-points, spin-polarised): 9.6 to 19 min each on 32 vCPUs (Intel Xeon), summing to 3.4 h.", "phonopy, phonon spectrum and thermal properties from given force constants (25 atoms): 3 s on 4 vCPUs (AMD EPYC).", "phonopy, phonon density of states from given force constants (25 atoms): 2 s on 4 vCPUs (AMD EPYC).", "phonopy, phonon dispersion from given force constants (25 atoms): 2 s on 4 vCPUs (AMD EPYC).", "Together these used 514 vCPU-hours."]}}